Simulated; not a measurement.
{"formula": "CuPO4", "space_group": "Pnma", "property": "refractive index and optical absorption", "method": {"name": "r²SCAN by independent particles, moved to HSE06's gap, without excitons, local fields, phonons or spin–orbit coupling", "program": "dft"}, "notes": ["Optical spectrum by independent particles, in the DFT code with r²SCAN, without excitons, local fields, phonons or spin–orbit coupling. Every transition is moved up by 1.25 eV, which makes the least direct gap 1.35 eV, as in HSE06. That is also its band gap."], "caution": "Some of these results are doubtful; see the notes after them.", "values": {"refractive_index_at_589_nm": null, "onset_of_direct_absorption_at_1_per_μm_eV": null}, "structure": {"cell": {"a": 9.815, "b": 5.933, "c": 5.326}, "sites": [["Cu", "4c", 0.1864, 0.25, 0.1256], ["P", "4c", 0.3853, 0.25, 0.5416], ["O", "4c", 0.0406, 0.25, 0.9194], ["O", "4c", 0.3591, 0.25, 0.258], ["O", "8d", 0.1811, 0.5527, 0.1849]], "relaxed_in": "r²SCAN", "starting_structure": "a calculated one from the Materials Project"}, "ground_state": {"method": "r²SCAN", "program": "dft", "energy_above_hull_meV_per_atom": 96, "magnetic_order": "none"}, "notes_on_the_results": {"notes": ["The unshifted direct gap is under 0.15 eV. The dipoles grow as one over that gap, and a shift doesn't shrink them, so the absorption near the edge can be far too high. So none of the figures in these notes is given as a value.", "The transition across r²SCAN's least direct gap, at Γ, is forbidden or nearly so: its Kane energy 2|p|²/m is under 0.01 eV. The first one at that point whose mean Kane energy is 1 eV or more lies 1.14 eV higher.", "Averaged over polarisations, absorption reaches 1 per μm (10⁴ cm⁻¹) at 1.47 eV, which is 0.12 eV above the band gap of 1.35 eV, and 10 per μm at 1.51 eV. At 589 nm (2.10 eV) it is 2.7 per μm.", "Some polarisation reaches 1 per μm at 1.46 eV, and at 2.28 eV all of them do, a spread of 0.82 eV. By axis, it is first reached at 1.69 eV along a, 1.46 eV along b and 2.28 eV along c.", "Up to 8 eV, the mean ε₂ has peaks of 4.5 at 1.6 eV, 8.1 at 3.2 eV and 1.6 at 5.6 eV.", "With the ions held, the mean permittivity is 5.68 in the static limit, for a long-wave index of 2.38 and a birefringence of 1.062. At 589 nm the mean refractive index is 2.75 (2.84 along a, 3.26 along b and 1.99 along c), with a birefringence of 1.271. That photon's energy lies above the direct gap, so the index there is the real part of a complex one, and can change fast with the wavelength. The mean index rises by 0.3632 from 656 to 486 nm, for an Abbe number of 4.8, which doesn't count, since the crystal absorbs at or near those wavelengths.", "Sunlight (AM1.5G) offers 34.7 mA/cm² above the band gap of 1.35 eV, of which a film 500 nm thick on a mirror, with no reflection at its front, absorbs 30.0. With only the radiative loss of a perfect absorber with that gap, the film's efficiency would be 29.0%.", "The shift exceeds the gap that it corrects, so the strength of the absorption near the edge is uncertain. Local fields, which are strong in a molecule or a molecular ion, would lower the index most along its bonds, and can halve the birefringence.", "The remaining notes are on the crystal's structure and ground state.", "Another structure of this formula, one built by analogy with a form of AuPO₄, in space group C2/c, lies 22 meV per atom below the crystal.", "In r²SCAN, a gap as narrow as this crystal's is often half the real one, or less."], "on_the_method": {"known_error": "Our tests don't cover a spectrum that fails its checks."}}, "run_times": {"this_property": ["HSE06 single point with band energies (24 atoms, 75 k-points, bands at 4 k-points): 63 s on 16 vCPUs (AMD EPYC).", "r²SCAN single point with independent-particle optics, 2 runs (24 atoms, 108 k-points): 30 s (1 k-point for the optics, 28 empty bands) and 21 min (69 empty bands) on 4 vCPUs (AMD EPYC).", "Together these used 1.7 vCPU-hours."]}}